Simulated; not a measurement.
{"formula": "Cd2Zn2TeSe3", "space_group": "C2", "property": "electric field gradients and quadrupole couplings", "method": {"name": "r²SCAN+rVV10", "program": "dft", "known_error": "In our tests on 74 crystals, 83 quadrupole couplings of various elements lay typically 10% from the measured ones, and within 25% four times in five, though small ones can be far off."}, "notes": ["The gradients are for atoms at rest. Vzz is the tensor's principal value of largest size. A coupling is the size of eQVzz/h, for the isotope's tabulated quadrupole moment Q (Stone, IAEA, INDC(NDS)-0833, 2021). A site's number counts its element's sites in the structure's order.", "Spin–orbit coupling is left out, which can move the gradients at and beside Te. In our tests it moved some heavy elements' by next to nothing, and Bi's in Bi₂Se₃ by over half.", "The remaining notes are on the crystal's structure and ground state.", "The gap in r²SCAN+rVV10 is typically 20 to 30% too narrow, by our tests.", "With spin–orbit coupling a gap in r²SCAN+rVV10 is usually too narrow, so it needn't be nearer the real one than the gap without."], "values": {"sites": {"Cd": {"Vzz_1e21_V_per_m2": 2.07, "asymmetry": 0.25}, "Zn": {"Vzz_1e21_V_per_m2": 0.7, "asymmetry": 0.77, "Vzz_axis": "at 61° to its shortest bond (to Se)", "isotope": "67Zn", "quadrupole_coupling_size_MHz": 2.07, "highest_NQR_line_MHz": 0.568}, "Te": {"Vzz_1e21_V_per_m2": -1.29, "asymmetry": 0.17}, "Se1": {"Vzz_1e21_V_per_m2": 3.92, "asymmetry": 0.1}, "Se2": {"Vzz_1e21_V_per_m2": -3.54, "asymmetry": 0.03}}}, "structure": {"cell": {"a": 13.194, "b": 6.001, "c": 6.009, "beta": 116.52}, "sites": [["Cd", "4c", 0.1294, 0, 0.869], ["Zn", "4c", 0.1299, 0.5229, 0.3917], ["Te", "2a", 0, 0.2897, 0], ["Se", "2b", 0, 0.7364, 0.5], ["Se", "4c", 0.2499, 0.2645, 0.7224]], "relaxed_in": "r²SCAN+rVV10", "starting_structure": "a calculated one from the Open Quantum Materials Database"}, "ground_state": {"method": "r²SCAN+rVV10", "program": "dft", "energy_above_hull_meV_per_atom": 25, "magnetic_order": "none"}, "run_times": {"this_property": ["r²SCAN+rVV10 single point with electric field gradients (8 atoms, 200 k-points): 27 s on 4 vCPUs (AMD EPYC)."]}}